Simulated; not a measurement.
{"formula": "SrRhCu2", "space_group": "R-3m", "property": "optical response and colour of a metal", "method": {"name": "r²SCAN", "program": "dft", "known_error": "In our tests on 21 metals, its reflectance near 633 nm missed the measured one by 4 percentage points in the median, but by 19 to 28 in copper, TiN and AuAl₂, and in an earlier test by 38 in VN."}, "notes": ["The spectrum is that of independent particles, without local fields or spin–orbit coupling. The free electrons' damping isn't calculated, but taken as 0.1 eV. The transitions between bands are smeared by 0.1 eV, and their lifetimes, which would smooth peaks and dips, are left out.", "A reflectance is a flat surface's at normal incidence, and the colour is that of its mirror reflection in daylight. They and ε are means over polarisations. The film is free-standing and has that mean ε, and the sunlight is AM1.5G. The sphere is far smaller than the wavelength, and a value for a range is a mean over photon energy.", "r²SCAN puts the filled d bands of Cu too high, so any transitions from them begin too low, in a true metal by some tenths of an eV.", "The lowest plasmon is taken as the first energy at which ε₁ rises through zero with an ε₂ under 2, or under 5 if that zero is sharp. The strongest peak of energy loss can lie far higher."], "structure": {"cell": {"a": 4.245, "c": 15.38}, "sites": [["Sr", "3a", 0, 0, 0], ["Rh", "3b", 0, 0, 0.5], ["Cu", "6c", 0, 0, 0.19]], "relaxed_in": "r²SCAN", "starting_structure": "a calculated one from the Alexandria database"}, "values": {"unscreened_plasma_energy_of_free_electrons_eV": 4.37, "least_unscreened_plasma_energy_over_polarisations_eV": 2.88, "polarisation_of_plasmon_and_onset": "across c", "lowest_plasmon_eV": 6.76, "interband_onset_eV": null, "reflectance_percent": {"450 nm": 54, "550 nm": 52, "633 nm": 51, "650 nm": 50}, "permittivity_at_633_nm": {"ε1": -0.05, "ε2": 18}, "interband_ε2": {"0.5 eV": 9.9, "0.75 eV": 21, "1 eV": 20, "1.25 eV": 18, "1.5 eV": 19, "2 eV": 18, "3 eV": 9.1, "5 eV": 4.2}, "plasmonic_quality_−ε1/ε2_at_633_nm": 0.0, "colour_CIELAB": {"L*": 77, "a*": 1, "b*": -2, "C*": 2}, "sunlight_absorbed_by_an_opaque_piece_percent": 47, "daylight_through_a_10_nm_film_percent": 29, "width_of_hyperbolic_range_eV": 0.0, "absorption_of_a_small_sphere_in_water_um2_per_um3": {"400 to 700 nm": 16, "700 to 1350 nm": 5.3}, "mean_interband_ε2_from_800_to_2500_nm": 19}, "ground_state": {"method": "r²SCAN", "program": "dft", "energy_above_hull_meV_per_atom": 40, "magnetic_order": "none"}, "notes_on_the_results": {"notes": ["The free electrons' plasma energy is 4.37 eV (5.0 across c and 2.9 along c). The plasmon is given for light polarised across c, where the crystal conducts best. With the transitions between bands, the lowest plasmon lies at 6.76 eV, where that polarisation's ε₁ rises through zero and ε₂, with the free electrons' part, is 1.4. By axis, the lowest plasmons are: 6.76 eV across c and 0.79 eV along c.", "Up to 8 eV, the mean ε₂ of the transitions between bands has a local peak of 23 at 0.9 eV. For light polarised across c, the ε₂ of the transitions between bands is already over 1 at 0.3 eV, the lowest energy that is looked at, so no onset is given. A clear window, in which it stays under 1 just above the plasmon, is looked for only where the plasmon lies under 5 eV.", "At 633 nm, by axis, ε is −4.0 + 23i across c and 7.8 + 8.6i along c. Depending on the polarisation, it reflects 59% across c and 34% along c, a contrast of 25 points.", "Between 0.5 and 5 eV, a small sphere of it in water absorbs with its most prominent peak at 0.72 eV, where its cross-section for each volume is 11 μm² per μm³ and ε is −3.0 + 2.5i for the polarisation that absorbs most. By 5 eV that cross-section has risen further, to 131. The sphere's plasmon needs ε₁ near −3.5 and a small ε₂.", "From 0.80 eV to 5.01 eV, ε₁ is negative for one polarisation and positive for another, and that is the widest of several such stretches. But to count as hyperbolic it has to be larger in size than ε₂ in both, and no such range is 0.05 eV wide. Within that stretch it comes nearest at 2.72 eV, where ε is −8.5 + 13i across c and 6.5 + 9.6i along c."]}, "run_times": {"this_property": ["r²SCAN single point with independent-particle optics (4 atoms, 700 k-points, 175-point k-mesh for the optics, 67 bands, k·p interpolation between the k-points): 39 s on 4 vCPUs (AMD EPYC)."]}}